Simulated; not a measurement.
{"property": "binding energies and charge levels of a defect pair", "host": "zinc-blende InP", "formula": "InP", "space_group": "F-43m", "defect": "O on a site of P next to an interstitial H", "symbol": "O_P–H_i", "method": "The defects' values and the gaps are calculated by DFT, and not measured. The main ones are the hybrid HSE06's, with r²SCAN's beside them where those were obtained. The program is the DFT code, a plane-wave PAW code, at 420 eV, with one mean-value k-point in each supercell. In every functional the cell is held at r²SCAN's lattice, and the host's sites and the distances between them are r²SCAN's. At each charge r²SCAN relaxed many starts in the small cell (sites, bonds made or broken, spins and random moves), and the best of those in the main cell. HSE06 then relaxed the best few at the charges that might be stable, with further starts where a carrier might settle on one atom. In the main cell the lowest states' energies add r²SCAN's change from that k-point to a 2×2×2 mesh. Charged cells have Kumagai and Oba's correction (Phys. Rev. B 89, 195205), by our own code, with the static permittivity. Band edges are the perfect crystal's in the same functional, a hybrid's from a coarse mesh plus r²SCAN's change to a fine one, and they aren't shifted to the measured gap. As a check of the size, r²SCAN's lowest structures were relaxed again in the large cell. There is no spin–orbit coupling, dispersion term or vibrational energy. Each run's spin is collinear and fixed. Open shells with no net spin were tried only on dangling bonds in a covalent crystal, or where some moments had turned over by themselves. Holes on separate anions were mostly tried only with parallel spins, so their net spin is undecided.", "known_error": "Against 60 measured levels of pairs, most of them in Si and none a deep one in an oxide, this method's HSE06 missed by 0.09 eV on average and by at most 0.42, so close levels or spins may be in the wrong order, and 14 of the 60 came out metastable or at or beyond a band's edge. Against 18 measured binding energies HSE06 missed by 0.21 eV on average and by at most 0.74, nearly always binding too strongly. Other functionals' values weren't checked against measurements. Levels in wide-gap oxides and nitrides are probably less sure, since they move with the share of exact exchange. The large cell moved about 95% of r²SCAN's levels and bindings by 0.09 eV or less, though it tends to move a layered host's further. Searching 61 defects again, with three times the random moves, found a lower state in HSE06 for 5 of them, by 0.2 to 0.5 eV, and at 7 of 183 stable charges.", "definitions": "The two parts are nearest neighbours of their kinds of site, and an interstitial lies beside its partner or on an atom beside it. A binding energy is the separate parts' energy less the pair's, so it's positive where they attract. At a fixed charge the parts share it in the cheapest way that their counted states allow, which may leave a hole (h⁺) or an electron (e⁻) to the crystal. At a given Fermi level each has its own stable charge, and electrons come and go at that level. A neutral defect is the lowest of its neutral state and its charged ones with their carriers given to the crystal, at the band's edge or self-trapped. Each charge has the lowest sites, shape and spin that were found for it, so a level may join states on unlike sites. Levels are thermodynamic. Stable charges, structures and unlabelled values are HSE06's. A level at or just beyond an edge is of a localised state, and may lie inside the real gap, above all where HSE06's is too narrow. Another functional's values are for the same charges, from its own valence band, and may lie outside its own gap. They're left out where no such state was obtained in it, or its lowest isn't counted. A state isn't counted if a carrier has over 30% of its weight spread on the far half of the atoms, so shallow, hydrogen-like levels are missing, and such a donor or acceptor shows as charged across the gap. Nor is one in which the host breaks down at an extreme charge, by joining its anions with more holes than the parts bring or by further atoms leaving their sites, though most that have a milder charge's shape do count, as do most pairs with v_O at +2. Such states weren't searched in full. A state's energy is its cell's less the perfect cell's, with its electrons exchanged at the valence band's top and no reservoir for its atoms. Its nearest atoms are in Å from its middle. An atom's moment is the spin in its share of the cell, which can be a neighbour's dangling bond's. A small v is a vacancy.", "notes_with_values_in_HSE06_unless_they_name_another_method": ["Some of these results are doubtful; see the notes after them."], "band_gap_eV": {"HSE06": 1.35, "r2SCAN": 1.03}, "binding_energies": {"at_fixed_charge": [{"reaction": "O_P(+1) + H_i(+1) → O_P–H_i(+2)", "binding_eV": {"HSE06": 0.79, "r2SCAN": 0.52, "r2SCAN_in_the_large_cell": 0.51}}, {"reaction": "O_P(0) + H_i(+1) + e⁻ → O_P–H_i(0)", "binding_eV": {"HSE06": 1.69}}], "by_fermi_level_in_HSE06": [{"fermi_level": "the valence band's top", "reaction": "O_P(+1) + H_i(+1) → O_P–H_i(+2)", "binding_eV": {"HSE06": 0.79}}, {"fermi_level": "mid-gap", "reaction": "O_P(+1) + H_i(+1) → O_P–H_i(+2)", "binding_eV": {"HSE06": 0.79}}, {"fermi_level": "the conduction band's bottom", "reaction": "O_P(0) + H_i(-1) → O_P–H_i(0) + e⁻", "binding_eV": {"HSE06": 1.64}}], "between_neutral_defects_in_HSE06": {"binding_eV": {"HSE06": 1.69}, "with_their_carriers_in_the_crystal": ["H_i(+1)"]}}, "stable_charges_in_HSE06": [2, 0], "charge_transition_levels": [{"transition": "(+2/0)", "above_valence_band_eV": {"HSE06": 0.8, "r2SCAN": 0.48, "r2SCAN_in_the_large_cell": 0.48}, "below_conduction_band_in_HSE06_eV": 0.55}], "levels_of_metastable_charges_between": [{"transition": "(+2/+1)", "above_valence_band_eV": {"HSE06": 0.85, "r2SCAN": 0.46}, "below_conduction_band_in_HSE06_eV": 0.5}, {"transition": "(+1/0)", "above_valence_band_eV": {"HSE06": 0.75, "r2SCAN": 0.51}, "below_conduction_band_in_HSE06_eV": 0.61}], "parts_alone": {"O_P": {"stable_charges_in_HSE06": [1, 0], "charge_transition_levels": [{"transition": "(+1/0)", "above_valence_band_eV": {"HSE06": 1.14, "r2SCAN": 0.87, "r2SCAN_in_the_large_cell": 0.86}, "below_conduction_band_in_HSE06_eV": 0.21}], "levels_at_or_just_beyond_an_edge_in_HSE06": [{"transition": "(0/-1)", "above_valence_band_eV": {"HSE06": 1.43, "r2SCAN": 1.14, "r2SCAN_in_the_large_cell": 1.12}, "below_conduction_band_in_HSE06_eV": -0.08}]}, "H_i": {"stable_charges_in_HSE06": [1, -1], "charge_transition_levels": [{"transition": "(+1/-1)", "above_valence_band_eV": {"HSE06": 1.33, "r2SCAN": 1.03, "r2SCAN_in_the_large_cell": 1.03}, "below_conduction_band_in_HSE06_eV": 0.03}], "levels_of_metastable_charges_between": [{"transition": "(0/-1)", "above_valence_band_eV": {"HSE06": 1.02, "r2SCAN": 0.75, "r2SCAN_in_the_large_cell": 0.75}, "below_conduction_band_in_HSE06_eV": 0.33}]}}, "states": [{"method": "HSE06, with r²SCAN's change to the finer mesh in its energy", "charge": 2, "stable_for_fermi_levels_eV": [0.0, 0.8], "net_spin_μB": 0, "structure": "One O lies 0.83 Å from a 4-fold site of P, with 1 H at 0.97 Å and 2 In at 2.27 Å. One H lies between the sites, with 1 O at 0.97 Å, 3 In at 2.56 to 2.90 Å and 1 P at 3.01 Å. Those two atoms are 0.97 Å apart.", "energy_eV": {"HSE06": 173.561}, "of_which_Kumagai_Oba_correction_eV": 0.305, "nearest_atoms": ["O 0.34 0.04 -0.34", "H -0.34 -0.04 0.34", "In 2.03 -0.82 0.90", "In -0.90 -0.82 -2.03", "In -1.20 2.60 1.20", "P -2.39 0.76 2.39", "P -2.41 -2.20 -0.54", "P 0.54 -2.20 2.41"], "next_state_found": {"method": "HSE06, with r²SCAN's change to the finer mesh in its energy", "higher_by_eV": {"HSE06": 0.04}, "net_spin_μB": 0, "structure": "One O lies 0.84 Å from a 4-fold site of P, with 1 H at 0.97 Å and 3 In at 2.46 to 2.49 Å. One H lies between the sites, with 1 O at 0.97 Å, 3 In at 2.61 to 2.62 Å and 3 P at 2.91 to 2.92 Å. Those two atoms are 0.97 Å apart."}}, {"method": "HSE06, with r²SCAN's change to the finer mesh in its energy", "charge": 1, "stable_for_fermi_levels_eV": null, "net_spin_μB": 1, "structure": "One O lies 0.66 Å from a 4-fold site of P, with 1 H at 0.98 Å and 3 In at 2.40 to 2.42 Å. One H lies between the sites, with 1 O at 0.98 Å and 4 In at 2.43 to 2.72 Å. Those two atoms are 0.98 Å apart. Its largest moments, in μB, are 0.26 on H and 0.24 on In.", "energy_eV": {"HSE06": 174.41}, "of_which_Kumagai_Oba_correction_eV": 0.069}, {"method": "HSE06, with r²SCAN's change to the finer mesh in its energy", "charge": 0, "stable_for_fermi_levels_eV": [0.8, 1.35], "net_spin_μB": 0, "structure": "One H lies on a 4-fold site of P, with 1 O at 0.97 Å and 4 In at 2.46 to 2.62 Å. One O lies between the sites, with 1 H at 0.97 Å and 2 In at 2.18 Å. Those two atoms are 0.97 Å apart. Of the host's other atoms, these have drawn together: In–In from 4.18 to 3.36 Å.", "energy_eV": {"HSE06": 175.156}, "of_which_Kumagai_Oba_correction_eV": 0, "nearest_atoms": ["H 0.00 0.00 -0.27", "O 0.00 0.00 0.71", "In 1.48 -1.48 1.30", "In -1.48 1.48 1.30", "In -1.19 -1.18 -2.07", "In 1.19 1.19 -2.07", "P -0.04 -3.01 2.60", "P -3.00 -0.04 2.60", "P 3.01 0.04 2.60", "P 0.04 3.01 2.60"], "next_state_found": {"method": "HSE06, with r²SCAN's change to the finer mesh in its energy", "higher_by_eV": {"HSE06": 0.09}, "net_spin_μB": 0, "structure": "One O lies between the sites, with 1 H at 0.97 Å and 3 In at 2.24 to 2.81 Å. One H lies between the sites, with 1 O at 0.97 Å, 3 In at 2.54 to 2.99 Å and 3 P at 2.74 to 2.92 Å. A 4-fold site of P is empty, 1.23 Å from the O and 2.04 Å from the H. Those two atoms are 0.97 Å apart. Of the host's other atoms, these have drawn together: In–In from 4.18 to 3.09 Å."}}, {"method": "HSE06, with r²SCAN's change to the finer mesh in its energy", "charge": -1, "stable_for_fermi_levels_eV": null, "net_spin_μB": 1, "structure": "One O lies between the sites, with 1 H at 0.98 Å and 2 In at 2.16 Å. One H lies on a 4-fold site of P, with 1 O at 0.98 Å and 4 In at 2.42 to 2.57 Å. Those two atoms are 0.98 Å apart. Of the host's other atoms, these have drawn together: In–In from 4.18 to 3.38 Å. Its largest moments, in μB, are 0.16 on In and 0.13 on In.", "energy_eV": {"HSE06": 177.076}, "of_which_Kumagai_Oba_correction_eV": 0.095}], "search": {"charges_tried": [-2, -1, 0, 1, 2, 3, 4], "r2SCAN_relaxations_in_the_small_cell": 468, "r2SCAN_relaxations_in_the_main_cell": 44, "HSE06_relaxations": 15}, "host_crystal": {"lattice": "relaxed in r²SCAN", "primitive_cell_Å": ["2.9536 -2.9536 0.0000", "-2.9536 0.0000 -2.9536", "2.9536 2.9536 0.0000"], "atoms_Å": ["In 0.0000 0.0000 0.0000", "P 1.4768 -1.4768 -1.4768"], "static_permittivity_in_r2SCAN_xx_yy_zz": [12.7, 12.7, 12.7], "supercells": {"small": {"atoms": 64, "nearest_image_Å": 11.8}, "main": {"atoms": 216, "nearest_image_Å": 17.7, "matrix": [[-3, -6, -3], [-3, 0, 3], [-3, 0, -3]], "k_point": [0.23, -0.23, -0.25]}, "large": {"atoms": 512, "nearest_image_Å": 23.6}}}, "notes_on_the_results": {"notes_with_values_in_HSE06_unless_they_name_another_method": ["O_P–H_i(0) has the H on a site of P and the O between the sites, so its binding includes that exchange."]}, "run_times": ["search of many r²SCAN relaxations, four at a time, in the small cell, 11 runs (64 to 65 atoms): 880 to 2,177 s each on 16 vCPUs (AMD EPYC).", "r²SCAN relaxation, in the main cell, 45 runs: 4 to 22 s each on one H100.", "HSE06 band edges, in the primitive cell (2 atoms): 10 s on 32 vCPUs (AMD EPYC).", "r²SCAN band edges, in the primitive cell, 2 runs (2 atoms): 5 to 24 s each on 32 vCPUs (AMD EPYC).", "HSE06 relaxation, in the main cell, 16 runs: 12 to 90 s each on one H100.", "r²SCAN single point, in the main cell on 2×2×2 k-points, 29 runs: 8 to 16 s each on one H100.", "r²SCAN single point, in the main cell, 10 runs: 4 to 7 s each on one H100.", "r²SCAN relaxation, in the large cell, 3 runs: 12 to 18 s each on one H100."]}